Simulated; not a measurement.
{"formula": "BaZr4(PO4)6", "space_group": "R-3", "property": "point defect", "of": {"defect": "Tm on Ba's site"}, "method": {"name": "r²SCAN supercell at one k-point, searched from several starting structures in PBEsol, corrected for its size, and set against HSE06's band edges, with the 4f electrons of Tm held in the core, as many as Tm³⁺ has", "program": "VASP 6.6.1, with our DFT code for the band edges and the permittivity, our DFT code for the search for higher spins, and pydefect 0.10.1 for the correction", "known_error": "This sort of defect wasn't checked systematically, but donors' levels deeper than 0.1 eV were 0.4 eV from measured ones on average, and anion vacancies' 0.6 eV; any level at which the 4f shell of Tm gains or loses an electron is missing, and so is any charge that needs one; formation energies were 0.5 eV off for Schottky and Frenkel pairs, nearly all in halides, and a like calculation of neutral oxygen vacancies was 0.8 eV off."}, "notes": ["The remaining notes are on the crystal's structure and ground state.", "The gap in r²SCAN is typically 20 to 30% too narrow, by our tests."], "caution": "Some of these results are doubtful; see the notes after them.", "values": {"host_band_gap_eV": 6.43, "stable_charges": [1, 0], "further_charges_may_be_stable": true, "transition_levels": [{"charges": "+1/0", "above_valence_band_eV": 5.38, "below_conduction_band_eV": 1.05}], "formation_energy_with_fermi_level_at_valence_band_top_eV": {"+1": -1.58, "0": 3.79}, "formation_energy_with_fermi_level_in_mid_gap_eV": 1.63, "growth_for_these_energies": {"favours_the_defect": "most", "chemical_potentials_from_elements_at_0_K_eV": {"Tm": -6.46, "Ba": -5.46}, "in_equilibrium_with": ["elemental P", "solid ZrP₂O₇ (structure by analogy)", "solid Zr₂O(PO₄)₂ from the Materials Project", "solid TmPO₄ from the Materials Project"]}, "unpaired_electrons_outside_4f_shells": {"+1": 0, "0": 1}, "capture_of_a_carrier": {"charge_before": 0, "captures": "hole", "zero_phonon_line_eV": 5.38, "relaxation_energy_eV": 0.9, "mean_phonon_energy_meV": null, "huang_rhys_factor": null, "classical_barrier_to_nonradiative_capture_eV": null, "emission_peak_if_radiative_eV": 4.48, "emission_width_at_300_K_eV": null}}, "structure": {"cell": {"a": 8.673, "c": 24.121}, "sites": [["Ba", "3a", 0, 0, 0], ["Zr", "6c", 0, 0, 0.1509], ["Zr", "6c", 0, 0, 0.3522], ["P", "18f", 0.0049, 0.2885, 0.7483], ["O", "18f", -0.0201, 0.1818, 0.8013], ["O", "18f", -0.0047, 0.8129, 0.9073], ["O", "18f", 0.0733, 0.223, 0.7002], ["O", "18f", 0.0573, 0.2194, 0.3989]], "relaxed_in": "r²SCAN", "starting_structure": "a measured one from the Crystallography Open Database"}, "ground_state": {"method": "r²SCAN", "program": "our DFT code", "energy_above_hull_meV_per_atom": 0, "magnetic_order": "none"}, "notes_on_the_results": {"notes": ["Charges from +1 to −1 were calculated, in a supercell of 105 atoms whose images lie 9.5 Å apart. There, at one mean-value k-point, away from Γ, VASP relaxed a range of defect structures with PBEsol, and then, with r²SCAN, the best at each charge that the defect held. A relaxation stops, often at its first step in the second functional, once it is predicted to gain under 4 meV more in the first or 8 meV in the second, and that gain is counted. One that runs out of steps may have up to 50 meV left. The size correction (after Kumagai and Oba) uses a static permittivity of 9.3 to 12.1 by axis.", "Aligned by the mean electrostatic potential, HSE06's valence-band top lies 0.82 eV below r²SCAN's, and its conduction-band bottom 0.37 eV above r²SCAN's, whose gap is 5.24 eV with the supercell's settings. Unless it is said below, a deep level stays put while those edges move, so its depth changes by that edge's shift.", "At a charge of +1, it has 5 O at 2.23 to 2.31 Å, where Ba had 6 O at 2.75 Å (of which 3 O are now 3.17 to 3.32 Å away), and lies 1.1 Å off the site. At a charge of 0, with one unpaired electron and 90% of the atoms' spin on one Tm and two Zr, it has 6 O at 2.39 to 2.53 Å, where Ba had 6 O at 2.75 Å. At a charge of −1, with two unpaired electrons and 87% of the atoms' spin on two Zr, it has 6 O at 2.31 to 2.37 Å, where Ba had 6 O at 2.75 Å.", "Where a closed shell's last filled and first empty orbitals lay close in energy and were at least partly localised, our DFT code relaxed it in r²SCAN both without spin and as a triplet. For the charge of −1, where they lay 0.27 eV apart, the triplet was then relaxed in VASP too, and there it lies 0.30 eV lower than the closed shell, and so takes its place. No state with opposed spins and no net moment was sought.", "At a charge of 0 the defect can capture a hole from the valence-band top, which frees 5.38 eV. The atoms then move, and give 0.90 eV to phonons, so the emission peaks at 4.48 eV. Of that relaxation, 0.42 eV is the correction for the cell's size, mostly for the ions' polarisation beyond it. The motion and its forces are only those within the cell. By the forces that set off that motion, the phonons' mean energy is 79 meV, and so the Huang–Rhys factor is 11. That makes the band 0.63 eV wide at half its height in the cold, and 0.66 eV at 300 K. The two states' parabolas cross 5.6 eV up, which is the classical barrier to capture without light. The atoms can also come to rest in another structure, as the check of that charge shows, and the energy that they give to phonons includes the further fall from there. Any error in HSE06's gap passes into these energies. One pair of parabolas doesn't describe a move with two such ends, so the phonons' energy, the Huang–Rhys factor, the width and the barrier can't be trusted. This isn't the light of a transition within Tm's own d or f shells, which wasn't calculated. The hole is taken from its band's edge, though by this method it first traps itself in this crystal, by 1.08 eV, which would lower the zero-phonon line by as much. In our tests in GaN, this method's emission peaks were 0.15 to 0.9 eV too low.", "The 4f electrons of Tm are held in the core, so any band edge, level or trapping that they would bring is left out. As a check on the capture, its final charge was relaxed in r²SCAN from the initial charge's structure. It ended in another structure, 0.13 eV above the state that is counted, or 0.15 eV above it with the size correction.", "At a charge of −1, but for the move of the conduction-band bottom to HSE06's, electrons are bound hardly more deeply than in the perfect crystal, if at all, and may lie on the host. So that charge isn't counted. Whether a charge more negative than 0 is stable isn't known, since that turns on an energy that this method can't give.", "These numbers aren't settled, and are only for information. With the Fermi level at the valence-band top, the formation energy came out at 9.41 eV at a charge of −1. Counted from the valence-band top, the runs put the level (0/−1) at 5.61 eV.", "O₂ is taken as no richer than at 1000 K and 1 bar, and all else is at 0 K. With the Fermi level less than 1.58 eV above the valence-band top its energy is below zero, so it would form until it had pushed the Fermi level back.", "Each charge's spin was chosen at a k-point that splits degenerate levels, and in PBEsol unless another came close there or a triplet was run as above, so a higher one may be the true one. Only the nearest neighbours are listed, so longer bonds may be left out. HSE06 often makes so wide a gap too narrow, by a few tenths of an eV or, in the widest, by over 2 eV, so levels may lie further from one edge or both than is given, and one just inside the true gap may be missed. The edges' error also passes into the formation energies of charged states, and of those with a shallow or localised carrier."]}, "run_times": {"this_property": ["Our DFT code, r²SCAN single point (35 atoms, 25 k-points): 15 s on 4 vCPUs (AMD EPYC).", "Our DFT code, HSE06 single point with band energies (35 atoms, 16 k-points, bands at 2 k-points): 2.0 min on 16 vCPUs (AMD EPYC).", "Our DFT code, r²SCAN single point with band energies (35 atoms, 50 k-points, bands at 4 k-points): 12 s on 16 vCPUs (AMD EPYC).", "Our DFT code, r²SCAN DFPT Γ-point phonons, permittivity and Born charges with their ground state (35 atoms, 25 k-points, further k-points of its own for the field's response): 83 s on 16 vCPUs (AMD EPYC).", "pydefect, finite-size charge corrections, 15 runs: 3 to 5 s each on 4 vCPUs, summing to 61 s.", "Our DFT code, r²SCAN relaxation of a supercell's atoms, to compare its spins, 2 runs (105 atoms, 1 k-point): 3.8 min (3 steps) and 29 min (spin-polarised, 6 steps) on 4 vCPUs (Intel Xeon).", "Its runs, timed or not, include those on the perfect crystal, and any on an element, but not those behind its hull of competing phases."]}}